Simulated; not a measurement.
{"fragment": "SiH2F", "formula": "SiH2F", "face": "Ir(100)", "about": "Part of a network of reactions for the thermal atomic layer deposition of Ir on itself. The slab was cut from the crystal at rev-vdW-DF2's lattice (a = 3.859 Å), and is 7.7 Å thick, with its lowest 60% of atoms held. In rev-vdW-DF2 its surface energy is 22% above that of the lowest face that was tried, (111). In rev-vdW-DF2's tests of this slab with Cl, CO and an adatom, a finer k-mesh than the energies' moved an energy of adsorption by up to 0.009 eV (0.5%), a wider cell (where the site was the same) by 0.02 eV (0.9%), and more held layers by 0.06 eV (3.3%), where the percentages are of those energies' mean size. This face is as it was cut. A real clean Ir(100) takes on a denser, nearly hexagonal top layer, which many adsorbates undo, and which wasn't calculated.", "method": "Plane-wave PAW DFT. rev-vdW-DF2 made the structures and vibrations, from starts that learned potentials proposed, and r²SCAN+rVV10, optB88-vdW and RPBE are single points on those structures. optB88-vdW is close kin to rev-vdW-DF2, so their agreement shows little, and RPBE has no dispersion, so it binds large fragments too weakly. A star marks what is adsorbed. Each fragment is alone in its cell on a clean face, where a film that grows is crowded and rough. Energies are electronic, with no zero-point energy unless they say so. The slab is Ir80, with its lowest 48 atoms held, in a cell of 1.19 nm² by 25 Å, with a dipole correction. Its k-mesh is 2×2 shifted for structures and 3×3 shifted for energies, which are extrapolated from a Gaussian smearing of 0.2 eV. Each energy had a search for lower electronic states. rev-vdW-DF2's also tested for a magnet, and the other methods have spin only where it found one. Free molecules and solids were relaxed in rev-vdW-DF2 too, in cells and meshes of their own, and each method has one cutoff for them and the slab. Atoms count as bonded within 1.22 times the sum of their covalent radii plus 0.1 Å, and hollows of different stacking aren't told apart. Wavenumbers are with the slab held still, so by the reduced mass the stretch of a bond to one of its atoms is too low, by up to about half where that atom is much the lighter.", "search": "The learned potential PET-MAD relaxed 40 starts, which were made by docking it at random sites. It then tried 16 changes to the lowest. Another learned potential relaxed 96 more starts. DFT relaxed 3 of the proposed structures.", "known_errors": ["Against 9 binding energies of H, O and small molecules on Ru, Rh and Ir, derived from measurements, the mean absolute error was 0.33 eV (29% of the mean size) in rev-vdW-DF2, 0.49 (43%) in r²SCAN+rVV10, 0.33 (29%) in optB88-vdW and 0.29 (25%) in RPBE. In rev-vdW-DF2, all of them were too strong. RPBE's error is mostly that of NH₃ and two alkanes, which it binds too weakly or not at all. In rev-vdW-DF2, 7 differences between them of over 0.2 eV (0.61 on average) were 25% off, and 100% had the right sign. So rev-vdW-DF2 missed our pass mark (0.2 eV and 25%, with differences under 50% off and 85% right in sign). Trends between faces are barely tested. No measured case had a halogen, a precursor or a large ligand, or was on Mo or a compound.", "A random 75 early fragments were searched again, about three times as hard and from another seed. In rev-vdW-DF2 that found a state over 0.1 eV lower (3% of a mean formation energy) in 6 of them, by at most 0.8 eV. The larger ones among them had had about 50 to 65 starts on PET-MAD, where later ones have 112."], "first_starts_that_became_something_else_on_PET-MAD": {"SiF* + 2 H*": 27, "SiHF* + H*": 12}, "outcome": "No minimum was found in which it stays whole. In rev-vdW-DF2 the lowest of its starts relaxed to SiF* + 2 H*.", "run_times": ["a search for a fragment's poses with the learned potential PET-MAD (84 atoms): 291 s on 16 vCPUs (AMD EPYC).", "relaxations with a learned potential, and not DFT (84 atoms): 9 s on one shared H100.", "rev-vdW-DF2 relaxation of a slab, 4 runs (80 to 84 atoms): 58 to 449 s each on 16 vCPUs (AMD EPYC, Intel Xeon).", "rev-vdW-DF2 single point on a slab, with a search for lower electronic states, 2 runs (80 atoms): 29 to 641 s each on 16 vCPUs (AMD EPYC).", "r²SCAN+rVV10 single point on a slab, with a search for lower electronic states (80 atoms): 193 s on 16 vCPUs (AMD EPYC).", "optB88-vdW single point on a slab, with a search for lower electronic states (80 atoms): 49 s on 16 vCPUs (AMD EPYC).", "RPBE single point on a slab, with a search for lower electronic states (80 atoms): 56 s on 16 vCPUs (AMD EPYC)."]}